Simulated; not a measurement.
{"material": "amorphous Sn₅₃Zn₂₂Si₁₅In₁₀ oxide", "nominal_atomic_percent": {"In": 3.66, "O": 63.37, "Si": 5.49, "Sn": 19.41, "Zn": 8.06}, "how_its_cells_were_made": "The learned potential PET-MAD-S 1.6 cooled 6 melts of about 100 atoms (starting temperature 3400 to 3800 K) at 74 to 84 K/ps, with its pressure corrected to DFT's, to 45% of their starting temperature, and then to 300 K in a few ps. VASP, in r²SCAN+rVV10 without spin, then relaxed each glass's atoms and volume at 0 K. Springs kept the hot anions from pairing. So fast a quench leaves more disorder than a real glass has, and the composition may really crystallise or unmix.", "cell": "Number 6 of 6. One cell's values scatter about the glass's.", "atoms_in_the_cell": {"In": 4, "O": 64, "Si": 6, "Sn": 19, "Zn": 8}, "structure": {"method": "A learned potential's quench, last relaxed in r²SCAN+rVV10 by our DFT code.", "cubic_cell_side_angstrom": 10.708, "positions_angstrom": {"In": [[9.02, 6.4, 2.78], [8.26, 9.27, 3.69], [2.92, 5.69, 4.8], [8.19, 0.74, 6.3]], "O": [[3.23, 0.17, 8.24], [3.92, 7.61, 4.63], [3.91, 8.85, 9.99], [10.09, 1.46, 7.38], [6.66, 10.24, 5.34], [8.63, 0.39, 0.21], [4.54, 10.3, 2.74], [10.44, 2.15, 10.4], [4.23, 4.87, 6.15], [7.39, 5.81, 1.39], [7.18, 10.68, 2.62], [3.25, 3.09, 2.02], [10.27, 10.62, 2.54], [2.21, 8.57, 8.01], [7.7, 5.17, 4.1], [6.62, 9.39, 10.39], [1.55, 0.58, 6.01], [9.28, 7.32, 4.71], [4.03, 10.09, 5.44], [9.42, 10.28, 5.07], [9.6, 5.23, 10.37], [7.67, 3.0, 10.68], [10.5, 2.2, 4.68], [3.64, 5.87, 8.72], [10.68, 10.47, 9.42], [2.3, 3.02, 6.71], [1.27, 4.62, 4.13], [2.71, 5.52, 2.41], [8.7, 2.45, 2.25], [5.84, 4.06, 8.88], [0.45, 8.7, 0.47], [5.0, 8.92, 7.66], [6.8, 4.35, 6.44], [2.3, 6.81, 0.17], [5.3, 7.63, 1.39], [4.51, 2.03, 4.76], [2.46, 8.58, 2.11], [0.9, 3.97, 1.23], [6.16, 6.85, 9.64], [7.42, 2.09, 4.83], [8.3, 4.82, 8.38], [8.57, 7.86, 9.56], [7.93, 10.34, 8.08], [4.77, 2.15, 7.48], [8.61, 8.21, 1.92], [5.0, 0.87, 0.32], [1.56, 6.46, 6.21], [10.39, 9.03, 7.34], [9.46, 4.22, 5.76], [9.59, 6.45, 7.22], [2.02, 0.95, 0.61], [6.6, 7.89, 4.04], [6.96, 7.53, 6.73], [4.7, 4.98, 0.72], [2.27, 0.51, 3.4], [5.72, 2.17, 2.41], [7.67, 2.25, 7.95], [0.53, 6.6, 2.17], [9.94, 4.59, 2.72], [0.2, 4.19, 8.21], [1.09, 8.98, 4.6], [0.38, 6.59, 9.05], [3.2, 3.04, 9.51], [4.91, 4.84, 3.41]], "Si": [[1.48, 7.64, 1.26], [1.05, 4.98, 2.54], [9.88, 5.39, 8.69], [7.14, 3.8, 7.94], [3.97, 4.51, 2.1], [3.56, 9.29, 8.47]], "Sn": [[8.86, 3.33, 4.05], [2.99, 9.3, 3.86], [0.43, 0.31, 4.29], [3.93, 4.03, 7.94], [6.92, 8.6, 8.53], [8.12, 5.89, 5.98], [3.58, 1.2, 1.89], [5.49, 8.54, 5.61], [4.24, 6.78, 10.45], [7.16, 1.42, 1.2], [0.31, 3.14, 6.5], [9.0, 1.18, 9.11], [9.56, 3.65, 0.79], [10.44, 8.42, 9.26], [3.42, 1.25, 6.29], [0.15, 0.19, 0.72], [5.93, 0.85, 3.96], [7.27, 7.66, 0.53], [0.12, 7.74, 5.92]], "Zn": [[5.0, 9.58, 0.82], [4.34, 1.47, 9.33], [6.54, 4.64, 10.66], [5.47, 3.77, 5.07], [5.95, 6.43, 2.95], [0.89, 10.58, 7.62], [2.04, 6.6, 8.08], [1.7, 2.9, 10.55]]}}, "density": {"method": "The volume that VASP's r²SCAN+rVV10 gave after the learned potential's quench.", "known_error": "It was 4% from the measured density (root mean square) in 45 oxide glasses and dense films.", "g_per_cm3": 5.99}, "thermal_conductivity": {"method": "Calculated by the harmonic theory of Allen and Feldman, in r²SCAN+rVV10 without spin, by our plane-wave PAW DFT code. That relaxed the cell's atoms again at its volume, to 0.003 eV/Å, and found its force constants by perturbation theory, at 500 eV and Γ. They were interpolated to 4×4×4 wavevectors, with the long-ranged forces of the Born charges. A mode's diffusivity sums its couplings to the others by the heat flux, and we gave that sum's delta function a Gaussian's standard deviation of 1.2 meV, which is four spacings of the lower half of the modes. The modes have Bose–Einstein statistics, and the structure is frozen at every temperature. Anharmonicity, the long free paths of sound waves, any electrons' heat and a film's interfaces are left out.", "known_error": "It usually reads low, and it failed its check on films. For about 55 bulk oxide glasses at room temperature, it gave a median 0.8 of the measured value, and 0.65 to 1.1 for eight in ten. About a quarter of those were measured as diffusivities, which we multiplied by our own heat capacities. For 19 oxide and nitride films the median was 0.8 too, but that range was 0.5 to 1.6, and it predicted the changes between one laboratory's films no better than assuming none. In–Zn and In–Ga–Zn oxides read 0.45 to 0.75, and no oxide of Hf or Zr could be checked. Other temperatures are nearly unchecked, and the cold values can be much lower still, as Si₃N₄'s was at 100 K.", "at_300_k_w_per_m_k": 0.784, "along_x_y_and_z_at_300_k_w_per_m_k": [0.774, 0.769, 0.809], "by_temperature_w_per_m_k": {"100 K": 0.426, "150 K": 0.568, "200 K": 0.666, "250 K": 0.735, "300 K": 0.784, "400 K": 0.844, "500 K": 0.877, "600 K": 0.897}}, "dielectric_response": {"method": "Perturbation theory in r²SCAN+rVV10 by our DFT code, on a shifted 2×2×2 mesh, with the ions' part from the harmonic modes at Γ. One soft mode can dominate that part in a cell.", "known_error": "These weren't themselves checked against measurements. In 356 oxide cells both constants were a median 2% above those of a method in VASP, whose static constant erred by about 25% against measured oxides. That one was 1.6 to 1.8 times too high for five of nine films with much La or Zr, and only 0.4 to 0.6 of the four highest measured constants, those of Nb₂O₅, SrTa₂O₆, LaLuO₃ and a bismuth borate.", "electronic_dielectric_constant": 3.98, "static_dielectric_constant": 14.0, "mean_born_charges_e": {"In": 3.31, "O": -2.02, "Si": 3.58, "Sn": 4.06, "Zn": 2.23}}, "run_times": ["r²SCAN+rVV10 relaxation, perturbation theory with a field and Allen–Feldman sums in our DFT code (101 atoms): 598 s on 16 vCPUs (AMD EPYC)."]}